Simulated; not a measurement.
{"formula": "FePO4", "space_group": "Cmcm", "property": "lattice thermal conductivity", "of": {"temperature_K": 600}, "method": {"name": "the phonons' Boltzmann equation with three-phonon, four-phonon and isotope scattering but none by spins, and wave-like tunnelling between branches, on forces from r²SCAN+U", "program": "The DFT code, phono3py 4.13 and FourPhonon 1.3, with our own scripts for the force constants", "known_error": "In our test of r²SCAN near 300 K on 7 crystals with such strongly damped phonons, it was typically a factor of 1.4 from the measured value, and mostly too low. None of those was a metal or a magnet, or held hydrogen."}, "notes": ["The crystal is taken as perfectly ordered, and any mixing of its elements on one kind of site, as in a solid solution, would usually lower the conductivity, and greatly if their masses differ widely.", "The conductivity is a mean over directions, for the perfect lattice as it is at 0 K, whether or not that survives to this temperature.", "The force constants were fitted to the forces in 118 randomly displaced supercells, with Born charges found by perturbation theory with PBEsol+U, on the crystal as relaxed in that, with a U of 3.5 eV on Fe.", "The forces are those of the antiferromagnetic state that was calculated, at 0 K. Heat that the spins carry is left out, and so is their scattering of phonons. That scattering would lower the lattice's part, above all where the spins are disordered. In our test at 300 K, MnF₂, MnO and MnTe, and NiO and Fe₂O₃ with a U, came out at 0.7 to 1.4 times their measured conductivities, but Cr₂O₃ at 3.4 times.", "The strongest bonds set the cubic forces' share, which says little of a loosely held atom.", "The carriers' medians are weighted by the heat that each mode carries, and that of the free path needn't be the product of the other two. These medians follow whichever modes still carry the heat, so more scattering can raise them.", "Branches are counted from the lowest at each wavevector.", "The phonons' mesh has 630 wavevectors, and a listed mode's share of the heat is that of all its equivalent wavevectors together. The modes nearest Γ also stand for the longer waves that the mesh misses, so their shares, and those of the lowest frequencies, depend on the mesh.", "Tunnelling between branches is in the conductivity, and is left out of the shares of the heat and of the medians.", "The grains' walls are taken to scatter every phonon. The values by axis within one grain have the bulk crystal's tunnelling.", "An element's sites are numbered in the order in which the structure lists them.", "The heat capacity and the diffusivity too are the vibrations' alone.", "Wavevectors q are in the reciprocal axes of the conventional cell. After ≡ comes the shortest equivalent one.", "The remaining notes are on the crystal's structure and ground state.", "In our tests on oxides, the gap in r²SCAN with a U missed measured ones by 0.5 eV on average, and was about as often too wide as too narrow.", "r²SCAN+U can choose the wrong magnetic order, or give one to a crystal that really has none."], "caution": "Some of these results are doubtful; see the notes after them.", "structure": {"cell": {"a": 5.233, "b": 7.805, "c": 6.363}, "sites": [["Fe", "4a", 0, 0, 0], ["P", "4c", 0, 0.3491, 0.25], ["O", "8f", 0, 0.2423, 0.0511], ["O", "8g", 0.2432, 0.4659, 0.25]], "relaxed_in": "r²SCAN+U (U = 2.5 eV on Fe)", "starting_structure": "a calculated one from the Materials Project"}, "values": {"conductivity_W_per_m_K": 4.4, "conductivity_by_axis_W_per_m_K": {"a": 5.2, "b": 4.3, "c": 3.6}, "isotopically_pure_conductivity_W_per_m_K": 4.4, "conductivity_in_100_nm_grains_W_per_m_K": 3.6, "conductivity_by_axis_within_one_100_nm_grain_W_per_m_K": {"a": 4.3, "b": 3.3, "c": 3.1}, "frequency_below_which_heat_is_carried_in_100_nm_grains_cm-1": {"50%": 113, "90%": 325}, "percent_of_heat_by_the_lowest_three_branches_in_100_nm_grains": 66, "lattice_thermal_diffusivity_mm2_per_s": 1.3, "isochoric_heat_capacity_MJ_per_m3_K": 3.31, "heat_carriers": {"median_free_path_nm": 13, "median_speed_km_per_s": 3.9, "median_lifetime_ps": 2.9, "percent_of_heat_capacity_that_carries_half_the_heat": 0.88}, "frequency_below_which_heat_is_carried_cm-1": {"50%": 92, "90%": 277}, "percent_of_heat_by_frequency_cm-1": {"0 to 50": 19, "50 to 100": 35, "100 to 150": 19, "150 to 200": 9, "200 to 250": 6, "250 to 300": 3, "300 to 350": 2, "350 to 400": 1, "400 to 450": 1, "450 to 500": 1, "over 500": 4}, "percent_of_heat_by_branch": {"1": 28, "2": 20, "3": 23, "4": 6, "5": 2, "6": 1, "7 to 36": 19}, "modes_that_carry_the_most_heat": [{"branch": 3, "at": "q = (0, 1/5, 0)", "equivalent_wavevectors": 2, "frequency_cm-1": 58, "speed_km_per_s": 6.7, "lifetime_ps": 21, "percent_of_heat": 5.2}, {"branch": 1, "at": "q = (1/9, 0, 1/7)", "equivalent_wavevectors": 4, "frequency_cm-1": 43, "speed_km_per_s": 4.0, "lifetime_ps": 25, "percent_of_heat": 3.2}, {"branch": 1, "at": "q = (1/9, 1/5, 0)", "equivalent_wavevectors": 4, "frequency_cm-1": 47, "speed_km_per_s": 4.2, "lifetime_ps": 20, "percent_of_heat": 2.9}, {"branch": 3, "at": "q = (1/9, 1/5, 0)", "equivalent_wavevectors": 4, "frequency_cm-1": 83, "speed_km_per_s": 7.5, "lifetime_ps": 5.1, "percent_of_heat": 2.5}, {"branch": 1, "at": "q = (1/9, 0, 0)", "equivalent_wavevectors": 2, "frequency_cm-1": 29, "speed_km_per_s": 4.2, "lifetime_ps": 32, "percent_of_heat": 2.3}, {"branch": 2, "at": "q = (1/9, 1/5, 1/7)", "equivalent_wavevectors": 8, "frequency_cm-1": 59, "speed_km_per_s": 4.2, "lifetime_ps": 8.8, "percent_of_heat": 2.3}, {"branch": 3, "at": "q = (1/9, 0, 0)", "equivalent_wavevectors": 2, "frequency_cm-1": 62, "speed_km_per_s": 8.6, "lifetime_ps": 7.3, "percent_of_heat": 2.3}, {"branch": 1, "at": "q = (0, 1/5, 1/7)", "equivalent_wavevectors": 4, "frequency_cm-1": 45, "speed_km_per_s": 4.0, "lifetime_ps": 13, "percent_of_heat": 1.7}], "heat_capacity_weighted_anharmonic_linewidth_percent_of_frequency": 4.3, "cubic_forces_at_classical_thermal_displacements_percent_of_harmonic": 17, "four_phonon_percent_of_heat_carrying_phonons_scattering": 13, "tunnelling_percent_of_conductivity": 12}, "ground_state": {"method": "r²SCAN+U", "program": "dft", "energy_above_hull_meV_per_atom": 0, "magnetic_order": "antiferromagnetic"}, "notes_on_the_results": {"notes": ["The conductivity would be 14% higher without four-phonon scattering, and unchanged in the relaxation-time approximation.", "Our own correction for the longest sound waves, which phono3py's mesh samples poorly, gives 13% of the conductivity.", "Tunnelling isn't calculated again for the mean values without four-phonon scattering, with one isotope of each element and in grains, but is held at 0.53 W/(m K).", "By the fitted force constants, the lowest optical mode at Γ is 132 cm⁻¹, moving the atoms mostly along a, with 100% of its kinetic energy on Fe; and the lowest mode of the waves that double the cell, at the zone-boundary point q = (1, 0, 0) ≡ (0, 1, 0), is 100 cm⁻¹, with 80% of its kinetic energy on Fe and 17% on O (10% on O2).", "At 600 K its phonons are strongly damped. Heat then also shifts their frequencies, which is left out, and can change the value by a third or more.", "A separate calculation of its harmonic spectrum, by frozen waves, found no imaginary mode at its own wavevectors.", "The remaining notes are on the crystal's structure and ground state.", "In rougher runs, whose k-points may differ, another magnetic order has nearly the lowest one's energy, and a gap in r²SCAN+U that is about 0.3 eV narrower."]}, "run_times": {"this_property": ["Drawing of randomly displaced supercells: 2 s on 4 vCPUs (AMD EPYC).", "r²SCAN+U single point, 104 runs (spin-polarised): from 8 s (36 atoms, 12 k-points) to 26 s (60 atoms, 6 k-points) on 16 vCPUs (AMD EPYC), summing to 25 min.", "r²SCAN+U single point, 18 runs (36 atoms, spin-polarised): from 15 s (6 k-points) to 37 s (9 k-points) on 4 vCPUs (AMD EPYC), summing to 7.1 min.", "PBEsol+U single point, 2 runs (12 atoms, spin-polarised): 11 s (72 k-points) and 32 s (320 k-points) on 4 vCPUs (AMD EPYC).", "PBEsol+U relaxation (12 atoms, 72 k-points, spin-polarised, 6 steps): 20 s on 4 vCPUs (AMD EPYC).", "PBEsol+U single point with band energies, 2 runs (12 atoms, 320 k-points, spin-polarised): 8 s (bands at 13 k-points) and 10 s (bands at 112 k-points) on 16 vCPUs (AMD EPYC).", "PBEsol+U DFPT permittivity and Born charges with their ground state (12 atoms, 128 k-points, 512-point k-mesh for the field's response in a reduced basis, 1,024-point k-mesh for the sum of the electric susceptibility, spin-polarised): 3.3 min on 16 vCPUs (AMD EPYC).", "phono3py and FourPhonon, phonon Boltzmann transport with three-phonon scattering and randomly sampled four-phonon processes, after a fit of force constants to given forces (12 atoms, 630 three-phonon q-points): 3.4 min on 16 vCPUs (Intel Xeon).", "Together these used 9.0 vCPU-hours."]}}